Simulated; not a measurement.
{"property": "binding energies and charge levels of a defect pair", "host": "crystalline InGaZnO₄, with Ga and Zn ordered in rows", "formula": "InGaZnO4", "space_group": "P2/m", "defect": "Si on a site of Ga next to a vacancy of Zn", "symbol": "Si_Ga–v_Zn", "method": "The defects' values and the gaps are calculated by DFT, and not measured. The main ones are the hybrid HSE06's, with PBE0's and r²SCAN's beside them where those were obtained. The program is the DFT code, a plane-wave PAW code, at 420 eV, with one mean-value k-point in each supercell. In every functional the cell is held at r²SCAN's lattice, and the host's sites and the distances between them are r²SCAN's. At each charge r²SCAN relaxed many starts in the small cell (sites, bonds made or broken, spins and random moves), and the best of those in the main cell. HSE06 then relaxed the best few at the charges that might be stable, with further starts where a carrier might settle on one atom. PBE0, whose gap is wider, relaxed HSE06's lowest states again. Charged cells have Kumagai and Oba's correction (Phys. Rev. B 89, 195205), by our own code, with the static permittivity. Band edges are the perfect crystal's in the same functional, a hybrid's from a coarse mesh plus r²SCAN's change to a fine one, and they aren't shifted to the measured gap. As a check of the size, r²SCAN's lowest structures were relaxed again in the large cell. There is no spin–orbit coupling, dispersion term or vibrational energy. Each run's spin is collinear and fixed. Open shells with no net spin were tried only on dangling bonds in a covalent crystal, or where some moments had turned over by themselves. Holes on separate anions were mostly tried only with parallel spins, so their net spin is undecided.", "known_error": "Against 60 measured levels of pairs, most of them in Si and none a deep one in an oxide, this method's HSE06 missed by 0.09 eV on average and by at most 0.42, so close levels or spins may be in the wrong order, and 14 of the 60 came out metastable or at or beyond a band's edge. Against 18 measured binding energies HSE06 missed by 0.21 eV on average and by at most 0.74, nearly always binding too strongly. Other functionals' values weren't checked against measurements. Levels in wide-gap oxides and nitrides are probably less sure, since they move with the share of exact exchange. The large cell moved about 95% of r²SCAN's levels and bindings by 0.09 eV or less, though it tends to move a layered host's further. Searching 61 defects again, with three times the random moves, found a lower state in HSE06 for 5 of them, by 0.2 to 0.5 eV, and at 7 of 183 stable charges.", "definitions": "The two parts are nearest neighbours of their kinds of site, and an interstitial lies beside its partner or on an atom beside it. A binding energy is the separate parts' energy less the pair's, so it's positive where they attract. At a fixed charge the parts share it in the cheapest way that their counted states allow, which may leave a hole (h⁺) or an electron (e⁻) to the crystal. At a given Fermi level each has its own stable charge, and electrons come and go at that level. A neutral defect is the lowest of its neutral state and its charged ones with their carriers given to the crystal, at the band's edge or self-trapped. Each charge has the lowest sites, shape and spin that were found for it, so a level may join states on unlike sites. Levels are thermodynamic. Stable charges, structures and unlabelled values are HSE06's. A level at or just beyond an edge is of a localised state, and may lie inside the real gap, above all where HSE06's is too narrow. Another functional's values are for the same charges, from its own valence band, and may lie outside its own gap. They're left out where no such state was obtained in it, or its lowest isn't counted. A state isn't counted if a carrier has over 30% of its weight spread on the far half of the atoms, so shallow, hydrogen-like levels are missing, and such a donor or acceptor shows as charged across the gap. Nor is one in which the host breaks down at an extreme charge, by joining its anions with more holes than the parts bring or by further atoms leaving their sites, though most that have a milder charge's shape do count, as do most pairs with v_O at +2. Such states weren't searched in full. A state's energy is its cell's less the perfect cell's, with its electrons exchanged at the valence band's top and no reservoir for its atoms. Its nearest atoms are in Å from its middle. An atom's moment is the spin in its share of the cell, which can be a neighbour's dangling bond's. A small v is a vacancy.", "notes_with_values_in_HSE06_unless_they_name_another_method": ["Some of these results are doubtful; see the notes after them."], "band_gap_eV": {"HSE06": 2.98, "PBE0": 3.68, "r2SCAN": 1.78}, "binding_energies": {"at_fixed_charge": [{"reaction": "Si_Ga(+1) + v_Zn(+1) → Si_Ga–v_Zn(+2)", "binding_eV": {"HSE06": 0.14, "r2SCAN": 0.13}}, {"reaction": "Si_Ga(+1) + v_Zn(-2) → Si_Ga–v_Zn(-1)", "binding_eV": {"HSE06": 0.92, "PBE0": 0.93, "r2SCAN": 0.93, "r2SCAN_in_the_large_cell": 0.91}}], "by_fermi_level_in_HSE06": [{"fermi_level": "the valence band's top", "reaction": "Si_Ga(+1) + v_Zn(+1) → Si_Ga–v_Zn(+2)", "binding_eV": {"HSE06": 0.14}}, {"fermi_level": "mid-gap", "reaction": "Si_Ga(+1) + v_Zn(-2) → Si_Ga–v_Zn(-1)", "binding_eV": {"HSE06": 0.92}}, {"fermi_level": "the conduction band's bottom", "reaction": "Si_Ga(+1) + v_Zn(-2) → Si_Ga–v_Zn(-1)", "binding_eV": {"HSE06": 0.92}}], "between_neutral_defects_in_HSE06": {"binding_eV": {"HSE06": 2.48}, "with_their_carriers_in_the_crystal": ["Si_Ga(+1)"]}}, "stable_charges_in_HSE06": [2, -1], "charge_transition_levels": [{"transition": "(+2/-1)", "above_valence_band_eV": {"HSE06": 0.94, "r2SCAN": -0.05}, "below_conduction_band_in_HSE06_eV": 2.05}], "levels_of_metastable_charges_between": [{"transition": "(+2/+1)", "above_valence_band_eV": {"HSE06": 0.99, "r2SCAN": -0.11}, "below_conduction_band_in_HSE06_eV": 1.99}, {"transition": "(+1/0)", "above_valence_band_eV": {"HSE06": 0.92, "PBE0": 1.3, "r2SCAN": -0.2, "r2SCAN_in_the_large_cell": -0.16}, "below_conduction_band_in_HSE06_eV": 2.06}, {"transition": "(0/-1)", "above_valence_band_eV": {"HSE06": 0.9, "PBE0": 1.29, "r2SCAN": 0.16, "r2SCAN_in_the_large_cell": 0.2}, "below_conduction_band_in_HSE06_eV": 2.08}], "parts_alone": {"Si_Ga": {"stable_charges_in_HSE06": [1], "charge_transition_levels": []}, "v_Zn": {"stable_charges_in_HSE06": [1, -2], "charge_transition_levels": [{"transition": "(+1/-2)", "above_valence_band_eV": {"HSE06": 1.2, "r2SCAN": 0.21}, "below_conduction_band_in_HSE06_eV": 1.78}], "levels_of_metastable_charges_between": [{"transition": "(+1/0)", "above_valence_band_eV": {"HSE06": 1.27}, "below_conduction_band_in_HSE06_eV": 1.72}, {"transition": "(0/-1)", "above_valence_band_eV": {"HSE06": 1.22, "PBE0": 1.6}, "below_conduction_band_in_HSE06_eV": 1.76}, {"transition": "(-1/-2)", "above_valence_band_eV": {"HSE06": 1.11, "PBE0": 1.49, "r2SCAN": 0.51, "r2SCAN_in_the_large_cell": 0.51}, "below_conduction_band_in_HSE06_eV": 1.88}]}}, "states": [{"method": "HSE06", "charge": 2, "stable_for_fermi_levels_eV": [0.0, 0.94], "net_spin_μB": 1, "structure": "One O lies between the sites, with 1 O at 1.30 Å and 1 In at 2.37 Å. One Si lies 0.31 Å from a 5-fold site of Ga, with 4 O at 1.62 to 1.68 Å. A 5-fold site of Zn is empty, 1.31 Å from the O and 3.38 Å from the Si. A 4-fold site of O is empty, 1.31 Å from the O and 3.78 Å from the Si. The two empty sites are 1.98 Å apart. Those two atoms are 3.57 Å apart. Its largest moments, in μB, are 0.57 on O and 0.35 on O.", "energy_eV": {"HSE06": 6466.684}, "of_which_Kumagai_Oba_correction_eV": 0.189, "nearest_atoms": ["O 0.99 0.40 -0.20", "Si -1.48 -2.05 0.57", "O 1.79 0.04 0.77", "O -1.60 -0.51 1.03", "O -2.82 -2.92 0.94", "O -0.08 -2.90 0.95", "O -1.42 -2.01 -1.11", "O 0.32 2.82 1.24", "In 2.03 -0.19 -2.25", "In 0.27 2.92 -2.28", "In -1.54 -0.18 -2.40", "O 0.35 0.83 3.21", "O 1.84 1.76 -3.04", "O 0.25 -0.99 -3.17", "O -1.47 -2.10 3.27", "O -1.32 1.77 -3.22", "O 1.90 -2.06 -1.15", "O 3.64 0.83 -1.08", "Zn 1.80 -2.12 0.84", "Ga 3.63 0.92 0.85"], "next_state_found": {"method": "HSE06", "higher_by_eV": {"HSE06": 1.07}, "net_spin_μB": 3, "structure": "One Si lies 0.32 Å from a 5-fold site of Ga, with 4 O at 1.62 to 1.68 Å. A 5-fold site of Zn is empty, 3.36 Å from the Si. Its largest moments, in μB, are 0.89 on O, 0.88 on O and 0.87 on O."}}, {"method": "HSE06", "charge": 1, "stable_for_fermi_levels_eV": null, "net_spin_μB": 0, "structure": "One O lies between the sites, with 1 O at 1.46 Å and 1 In at 2.10 Å. One Si lies 0.30 Å from a 5-fold site of Ga, with 4 O at 1.62 to 1.68 Å. A 5-fold site of Zn is empty, 1.48 Å from the O and 3.38 Å from the Si. A 4-fold site of O is empty, 1.11 Å from the O and 3.78 Å from the Si. The two empty sites are 1.98 Å apart. Those two atoms are 3.70 Å apart.", "energy_eV": {"HSE06": 6467.673}, "of_which_Kumagai_Oba_correction_eV": -0.046}, {"method": "HSE06", "charge": 0, "stable_for_fermi_levels_eV": null, "net_spin_μB": 1, "structure": "One Si lies 0.30 Å from a 5-fold site of Ga, with 4 O at 1.62 to 1.67 Å. A 5-fold site of Zn is empty, 3.38 Å from the Si. Its largest moments, in μB, are 0.85 on O.", "energy_eV": {"HSE06": 6468.591}, "of_which_Kumagai_Oba_correction_eV": 0}, {"method": "HSE06", "charge": -1, "stable_for_fermi_levels_eV": [0.94, 2.98], "net_spin_μB": 0, "structure": "One Si lies 0.30 Å from a 5-fold site of Ga, with 4 O at 1.62 to 1.67 Å. A 5-fold site of Zn is empty, 3.39 Å from the Si.", "energy_eV": {"HSE06": 6469.49}, "of_which_Kumagai_Oba_correction_eV": 0.288, "nearest_atoms": ["Si 0.87 1.45 0.11", "O 1.01 -0.10 -0.34", "O 2.23 2.30 -0.26", "O -0.53 2.28 -0.28", "O 0.81 1.43 1.79", "O -0.81 -1.42 1.96", "O -2.67 -0.51 -0.59", "O -0.92 -3.49 -0.60", "O -0.93 -1.48 -2.64", "O 0.86 1.48 -2.57"], "next_state_found": {"method": "HSE06", "higher_by_eV": {"HSE06": 0.08}, "net_spin_μB": 0, "structure": "One Si lies on a 5-fold site of Ga, with 4 O at 1.61 to 1.68 Å. A 5-fold site of Zn is empty, 3.34 Å from the Si."}}], "search": {"charges_tried": [-3, -2, -1, 0, 1, 2, 3], "r2SCAN_relaxations_in_the_small_cell": 377, "r2SCAN_relaxations_in_the_main_cell": 43, "HSE06_relaxations": 30}, "host_crystal": {"lattice": "relaxed in r²SCAN", "primitive_cell_Å": ["6.6339 0.0247 0.0277", "-1.6478 2.8541 0.0000", "1.6985 0.9806 8.6079"], "atoms_Å": ["Ga 1.6543 2.8578 0.0470", "In 1.6927 2.8800 5.5759", "Ga 0.0327 1.9216 2.4968", "O 1.6350 2.8467 2.2002", "O 0.0520 1.9327 0.3436", "O 6.6606 1.9428 4.4664", "O 5.0066 0.9878 6.7130", "Zn 1.6929 0.9774 8.5639", "In 5.0097 2.8923 5.5897", "Zn 3.3403 1.9285 2.5878", "O 5.0529 2.9173 2.3209", "O 3.2680 1.8868 0.2505", "O 3.3670 1.9440 4.5695", "O 1.6662 0.9620 6.5822"], "static_permittivity_in_r2SCAN_xx_yy_zz": [9.2, 9.1, 17.2], "supercells": {"small": {"atoms": 84, "nearest_image_Å": 9.9}, "main": {"atoms": 168, "nearest_image_Å": 13.2, "matrix": [[-2, -3, 1], [0, 3, -1], [-1, -3, -1]], "k_point": [0.147, 0.187, -0.292]}, "large": {"atoms": 336, "nearest_image_Å": 17.3}}}, "notes_on_the_results": {"notes_with_values_in_HSE06_unless_they_name_another_method": ["Si_Ga–v_Zn(+2) has more of the host's atoms off their sites than at -1, so its further carriers may be held by the rearranged host as much as by the defect.", "Si_Ga–v_Zn(+2) wasn't searched in full, and its shape wasn't carried to further charges.", "Si_Ga–v_Zn(+3) has a state in which atoms of the host have joined or left their sites to take the further holes, which isn't counted. It would lie under the less positive charges for a Fermi level below 0.43 eV.", "v_Zn(+1) has more of the host's atoms off their sites than at -2, so its further carriers may be held by the rearranged host as much as by the defect.", "v_Zn(+1) wasn't searched in full, and its shape wasn't carried to further charges or to pairs, so a pair's binding against it may be too weak.", "v_Zn(0) has more of the host's atoms off their sites than at -2, so its further carriers may be held by the rearranged host as much as by the defect.", "v_Zn(+2) has a state in which atoms of the host have joined or left their sites to take the further holes, which isn't counted. It would lie under the less positive charges for a Fermi level below 0.72 eV."]}, "run_times": ["search of many r²SCAN relaxations, four at a time, in the small cell, 12 runs (83 to 84 atoms): 915 to 2,416 s each on 16 vCPUs (AMD EPYC, Intel Xeon).", "r²SCAN relaxation, in the main cell, 44 runs: 82 to 688 s each on 8 vCPUs (AMD EPYC, Intel Xeon).", "HSE06 band edges, in the primitive cell (14 atoms): 20 s on 32 vCPUs (AMD EPYC).", "r²SCAN band edges, in the primitive cell, 2 runs (14 atoms): 8 to 75 s each on 32 vCPUs (AMD EPYC).", "HSE06 relaxation, in the main cell, 31 runs: 7 to 40 s each on one H100.", "r²SCAN relaxation, in the large cell: 64 s on 32 vCPUs (AMD EPYC).", "r²SCAN relaxation, in the large cell, 4 runs: 7 to 16 s each on one H100.", "PBE0 relaxation, in the main cell, 5 runs: 7 to 14 s each on one H100.", "PBE0 band edges, in the primitive cell (14 atoms): 19 s on 32 vCPUs (AMD EPYC)."]}